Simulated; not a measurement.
{"material": "amorphous Ge₃₅Se₃₅Te₃₀", "family": "selector and phase-change alloys", "design": {"base": "Ge", "second": "Te", "second_percent": 30, "third": "Se", "third_percent": 35, "fourth": null, "fourth_percent": 0}, "nominal_atomic_percent": {"Ge": 35.0, "Se": 35.0, "Te": 30.0}, "method": "One cell of this glass, which learned potentials quenched from the melt and DFT then relaxed. One cell's values scatter about the glass's. The melts were cooled under a load, which was chosen to bring six trial glasses near their measured densities. So fast a quench leaves more disorder than a real glass has, and the composition may really crystallise or unmix. VASP then calculated the cells in r²SCAN+rVV10 at one k-point, without spin. A cell counts as relaxed if no force is over 0.15 eV/Å. A learned potential proposes how the ions follow a strain or a field, and directions in which it slides are pinned. That can leave one cell's modulus a fifth too high. The moduli are Voigt's averages, an upper bound. Neighbours are counted within 0.4 Å of the sum of their covalent radii but not across four-membered rings, and their means are over the atoms. The mean bond length averages each kind of bond's median. The formation energy is from the elements' crystals and molecules, whose runs had their own cutoff and k-meshes, with no correction. The electrons' responses are plain r²SCAN's. The spectrum is of independent electrons on a finer mesh, with the empty bands raised by HSE06's shift. Tauc's line is fitted where α is 100,000 to 400,000 per cm. The index is at 1550 nm, from that spectrum alone. The index leaves out the defects' absorption, below the Tauc gap or under 0.25 eV in r²SCAN. A nearly gapless cell's index can be a fifth from the others'.", "check_against_measurements": {"summary": "Against measurements on chalcogenide films and glasses, this method's mean error, and its root-mean-square error in a change, were: density 3% low and 4% (32 cases, and 1 with no value); Young's modulus 14% low and 20% (32 cases); index 7% high and 11% (18 cases); dielectric constant κ 4% high and 24% (8 cases, and 2 with no value); Tauc gap 22% low and 29% (27 cases). Over amorphous materials of all sorts, they were 1% high and 2% for 50 bond lengths, and 1% high and 13% for 53 coordination numbers. Between like materials the Tauc gap did no better than predicting no change. There were too few cases to judge dielectric constant κ. No formation energy or thermal conductivity was compared.", "properties": {"density": {"bar": "met", "least_change_taken_as_resolved": "10%"}, "Young's modulus": {"bar": "missed, with an error in a change of 20%, against a bar of 13% and 44% for predicting no change", "least_change_taken_as_resolved": "22%"}, "refractive index": {"bar": "missed, with an error in a change of 11%, against a bar of 3.5% and 22% for predicting no change", "least_change_taken_as_resolved": "13%"}, "mean bond length": {"bar": "missed, with an error in a change of 2.7% among films, against a bar of 2% and 22% for predicting no change", "least_change_taken_as_resolved": "4%"}, "mean coordination number": {"bar": "missed, with an error in a change of 13% (15% among films), against a bar of 10% and 69% for predicting no change", "least_change_taken_as_resolved": "17%"}}, "failed": {"Tauc gap, between like materials": "an error in a change of 29%, against a bar of 9% and 24% for predicting no change"}}, "atoms_in_the_cell": {"Ge": 35, "Se": 35, "Te": 30}, "density_g_per_cm3": 4.856, "youngs_modulus_gpa": 20.013, "mean_coordination": 2.74, "mean_bond_length_angstrom": 2.517, "formation_energy_ev_per_atom": -0.073, "refractive_index": 3.463, "tauc_gap_ev": 0.807, "bulk_modulus_gpa": 16.011, "shear_modulus_gpa": 7.747, "hse06_gap_between_levels_at_gamma_ev": 1.128, "failures": ["It gave no response to a field. Its ε∞ was very uneven or far too large, as a level in the gap can make it, and is left out."], "structure_from_the_learned_potential": {"cubic_cell_side_angstrom": 14.565, "positions_angstrom": {"Ge": [[9.316, 10.441, 0.539], [0.311, 8.2, 10.154], [5.863, 14.053, 8.508], [4.684, 12.205, 3.52], [0.546, 2.495, 9.925], [1.372, 0.657, 13.722], [9.492, 13.955, 14.366], [3.999, 14.119, 6.606], [3.367, 3.888, 3.855], [2.282, 10.623, 10.972], [8.546, 5.957, 3.259], [2.099, 11.327, 5.18], [11.628, 0.398, 11.682], [4.504, 4.013, 11.228], [0.914, 3.078, 1.779], [8.095, 1.353, 9.765], [10.982, 3.015, 9.551], [10.645, 5.068, 6.129], [11.784, 12.587, 5.042], [0.464, 13.429, 12.32], [2.036, 6.613, 5.57], [9.573, 12.597, 8.164], [2.556, 6.809, 9.52], [5.419, 10.72, 6.841], [11.079, 7.924, 10.261], [1.392, 9.908, 13.192], [9.997, 1.099, 5.202], [11.953, 8.832, 13.015], [9.554, 8.511, 7.092], [9.639, 13.703, 2.251], [11.818, 4.476, 2.421], [8.566, 2.474, 1.472], [13.545, 2.104, 7.91], [3.683, 3.713, 7.427], [4.86, 6.923, 13.125]], "Se": [[12.94, 7.818, 8.775], [7.676, 0.808, 7.499], [9.151, 11.419, 2.768], [1.033, 3.402, 4.143], [10.619, 6.486, 2.172], [11.806, 14.172, 13.898], [1.555, 4.693, 6.918], [9.138, 7.284, 9.113], [13.441, 13.865, 10.571], [12.203, 3.844, 4.662], [11.077, 7.398, 5.651], [8.452, 4.641, 5.216], [11.424, 1.026, 8.283], [9.437, 14.27, 10.965], [0.293, 0.839, 1.278], [0.312, 10.562, 9.724], [14.516, 11.671, 13.828], [11.678, 9.89, 0.529], [4.704, 2.728, 5.443], [6.009, 12.825, 5.447], [10.768, 10.469, 7.677], [8.717, 3.64, 9.712], [14.326, 8.123, 12.737], [0.039, 4.83, 10.063], [6.317, 5.158, 12.624], [8.582, 11.974, 13.453], [11.129, 10.101, 11.219], [2.776, 12.061, 7.371], [11.823, 2.753, 11.738], [10.882, 2.762, 1.058], [3.972, 6.149, 4.297], [5.996, 0.774, 10.633], [8.158, 0.802, 3.277], [5.893, 12.817, 1.634], [9.519, 13.127, 5.624]], "Te": [[0.869, 2.845, 12.544], [5.88, 9.19, 12.326], [12.55, 4.73, 8.243], [11.908, 0.038, 3.336], [2.363, 13.387, 3.553], [12.274, 10.387, 3.826], [7.09, 11.716, 8.959], [2.434, 8.56, 7.144], [7.844, 8.374, 0.255], [0.099, 7.411, 4.019], [7.446, 8.353, 3.331], [3.883, 7.243, 1.003], [2.67, 5.945, 12.149], [3.816, 14.348, 13.774], [13.561, 12.908, 6.922], [4.223, 9.166, 10.004], [2.865, 1.733, 8.907], [14.443, 9.751, 5.611], [7.947, 1.36, 13.785], [0.043, 0.706, 5.894], [4.711, 0.647, 1.707], [2.73, 13.178, 10.961], [7.095, 8.435, 6.231], [5.224, 5.256, 8.818], [13.927, 4.991, 0.928], [4.022, 9.772, 4.193], [7.045, 4.555, 1.658], [11.086, 6.461, 12.415], [3.462, 3.523, 1.221], [2.853, 9.755, 0.769]]}}, "structure_relaxed_by_dft": {"cubic_cell_side_angstrom": 14.617, "positions_angstrom": {"Ge": [[9.268, 10.493, 0.583], [0.198, 8.011, 10.241], [5.95, 14.275, 8.47], [4.81, 12.448, 3.471], [0.541, 2.141, 10.252], [1.284, 0.655, 13.761], [9.516, 14.037, 14.513], [4.017, 14.326, 6.594], [3.612, 3.679, 3.667], [2.091, 10.582, 10.939], [8.484, 5.969, 3.297], [2.184, 11.526, 5.103], [11.61, 0.298, 11.728], [4.538, 4.146, 11.193], [0.839, 3.05, 1.827], [8.205, 1.441, 9.837], [11.201, 2.997, 9.579], [10.56, 4.99, 6.298], [11.884, 12.634, 5.09], [0.299, 13.523, 12.286], [2.254, 6.637, 5.431], [9.707, 12.574, 8.268], [2.775, 6.91, 9.339], [5.408, 10.892, 6.742], [10.945, 7.873, 10.398], [1.218, 9.982, 13.189], [9.984, 1.057, 5.334], [11.9, 8.868, 13.134], [9.586, 8.47, 7.157], [9.635, 13.767, 2.34], [11.779, 4.489, 2.52], [8.523, 2.502, 1.566], [13.739, 1.853, 8.079], [3.678, 3.76, 7.434], [4.877, 6.954, 13.223]], "Se": [[12.798, 7.572, 8.951], [7.793, 1.023, 7.54], [9.17, 11.472, 2.817], [1.197, 3.382, 4.146], [10.573, 6.495, 2.25], [11.82, 14.309, 14.009], [1.609, 4.881, 6.921], [8.996, 7.332, 9.197], [13.234, 13.621, 10.579], [12.12, 3.812, 4.735], [11.102, 7.323, 5.767], [8.367, 4.672, 5.25], [11.43, 1.039, 8.219], [9.406, 14.323, 11.036], [0.198, 0.804, 1.267], [0.168, 10.375, 9.618], [14.434, 11.783, 13.848], [11.626, 9.926, 0.595], [4.753, 2.681, 5.588], [6.096, 13.032, 5.433], [10.817, 10.413, 7.756], [8.973, 3.689, 9.999], [14.244, 8.122, 12.894], [0.064, 4.583, 10.14], [6.291, 5.125, 12.745], [8.649, 12.068, 13.535], [11.118, 10.09, 11.277], [2.834, 12.135, 7.353], [12.223, 2.594, 11.701], [10.822, 2.794, 1.118], [4.163, 6.007, 4.25], [6.057, 0.936, 10.621], [8.148, 0.811, 3.368], [6.012, 13.077, 1.578], [9.588, 13.096, 5.718]], "Te": [[1.553, 3.032, 12.866], [5.944, 9.188, 12.379], [12.934, 4.49, 8.198], [11.91, 0.068, 3.417], [2.493, 13.655, 3.517], [12.562, 10.497, 3.824], [7.112, 11.887, 8.934], [2.785, 8.626, 6.946], [7.848, 8.399, 0.216], [0.231, 7.514, 3.972], [7.466, 8.4, 3.365], [3.749, 7.355, 0.978], [2.718, 6.131, 12.042], [3.653, 14.144, 13.765], [13.673, 12.981, 6.943], [4.214, 9.299, 10.055], [2.872, 1.798, 8.914], [0.073, 9.78, 5.641], [7.916, 1.352, 13.937], [0.04, 0.744, 5.858], [4.626, 0.766, 1.472], [2.526, 13.132, 10.934], [7.149, 8.48, 6.227], [5.202, 5.458, 8.751], [13.865, 4.964, 1.014], [4.125, 9.992, 4.1], [6.949, 4.531, 1.728], [10.945, 6.501, 12.607], [3.177, 3.488, 0.748], [2.851, 9.898, 0.595]]}}, "run_times": ["melt and quench on a learned NEP in LAMMPS, and an anneal on PET-MAD-S 1.6, 6 runs (100 atoms): 678 to 720 s each on 4 vCPUs (Intel Xeon).", "r²SCAN+rVV10 relaxation in VASP, 6 runs (100 atoms): 374 to 1,259 s each on 16 vCPUs (AMD EPYC, Intel Xeon).", "r²SCAN response to a field in VASP, 4 runs (100 atoms): 1,137 to 2,491 s each on 16 vCPUs (AMD EPYC, Intel Xeon).", "r²SCAN+rVV10 force constants in VASP, 4 runs (100 atoms): 452 to 504 s each on 16 vCPUs (AMD EPYC, Intel Xeon).", "r²SCAN+rVV10 elastic constants in VASP, 6 runs (100 atoms): 682 to 1,099 s each on 16 vCPUs (AMD EPYC, Intel Xeon).", "HSE06 levels in VASP, 4 runs (100 atoms): 222 to 273 s each on 16 vCPUs (AMD EPYC).", "r²SCAN optical spectrum in VASP, 4 runs (100 atoms): 489 to 552 s each on 16 vCPUs (AMD EPYC)."]}